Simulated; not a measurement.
{"step": "Ir(PF3)4* → Ir(PF3)3* + PF3*", "face": "IrSi(011)", "about": "Part of a network of reactions for the thermal atomic layer deposition of IrSi on itself. The slab was cut from the crystal at rev-vdW-DF2's lattice (a = 5.556, b = 3.295, c = 6.265 Å), and is 7.4 Å thick, with its lowest 50% of atoms held and Si outermost. In rev-vdW-DF2 it had the lowest surface energy, by only 1 to 3%, of 38 endings of 9 low-index faces that aren't polar, each in its smallest cell, at chemical potentials midway between those of the film's equilibria with its two neighbouring solids. In rev-vdW-DF2's tests of this slab with Cl, CO and an adatom, a finer k-mesh than the energies' moved an energy of adsorption by up to 0.03 eV (1.6%), and more held layers by 0.07 eV (4.1%), where the percentages are of those energies' mean size.", "method": "Plane-wave PAW DFT in our DFT code. rev-vdW-DF2 made the structures and vibrations, from starts that learned potentials proposed, and r²SCAN+rVV10, optB88-vdW and RPBE are single points on those structures. optB88-vdW is close kin to rev-vdW-DF2, so their agreement shows little, and RPBE has no dispersion, so it binds large fragments too weakly. A star marks what is adsorbed. Each fragment is alone in its cell on a clean face, where a film that grows is crowded and rough. Energies are electronic, with no zero-point energy unless they say so. The slab is Ir48Si48, with its lowest 48 atoms held, in a cell of 1.57 nm² by 25 Å, with a dipole correction. Its k-mesh is 2×2 shifted for structures and 2×2 shifted for energies, which are extrapolated from a Gaussian smearing of 0.2 eV. Each energy had a search for lower electronic states. rev-vdW-DF2's also tested for a magnet, and the other methods have spin only where it found one. Wavenumbers are with the slab held still, so by the reduced mass the stretch of a bond to one of its atoms is too low, by up to about half where that atom is much the lighter. Reactants and products are each at their lowest found, and apart, from runs that aren't among those timed here. Atoms count as bonded within 1.22 times the sum of their covalent radii plus 0.1 Å, and hollows of different stacking aren't told apart.", "search": "The learned potential PET-MAD began 18 scans and 40 guesses with the bonds half made, and refined the lowest, which it also tried at 24 other places. Another learned potential climbed from 32 copies of the lowest tops. DFT tried 2 of the lowest paths, and a lower one may exist. Moves between sites and conformers are taken to be faster than the step. One calculator jumped between all these structures, which is the likely cause of any warning on its trajectory's energy.", "known_errors": ["Against 15 barriers of small molecules on Ru, Rh, Ir and NiAl, derived from measurements (three are those of functionals that match molecular beams, one of them RPBE), the mean absolute error was 0.41 eV (46% of the mean size) in rev-vdW-DF2, 0.50 (55%) in r²SCAN+rVV10, 0.35 (39%) in optB88-vdW and 0.16 (18%) in RPBE. On average rev-vdW-DF2 put the 7 from the gas 0.56 eV (77%) too low, the 5 splittings on the surface 0.29 eV (31%) too low and the 3 recombinations 0.28 eV (22%) too high. In rev-vdW-DF2, 29 differences between them of over 0.2 eV (0.87 on average) were 58% off, and 86% had the right sign. So rev-vdW-DF2 missed our pass mark (0.2 eV and 25%, with differences under 50% off and 85% right in sign). RPBE met it. Trends between faces are barely tested. No measured case had a halogen, a precursor or a large ligand, or was on Mo or a silicide.", "In all 26 whole reactions that were checked against tabulated enthalpies (of metal halides, carbonyls and RuO₄), all four methods put the way from the gaseous precursor to the film too far uphill, by a mean 1.6 to 1.9 eV a molecule (47% to 57% of the mean size). Their spread doesn't show this error, and how it's shared among the steps is unknown.", "A random 162 steps were searched again on PET-MAD alone, about three times as hard and from another seed. In rev-vdW-DF2 its top was over 0.1 eV lower (about 14% of a typical barrier) in 24, and that much higher in 11. Only 10 of the lower ones were converged saddles that lead to the products, and those were at most 0.5 eV lower.", "As a test of the program alone, VASP made r²SCAN+rVV10 single points on the same structures for 1099 steps of smaller fragments without spin. Its barriers differed from our DFT code's by a mean 0.004 eV (0.6% of their mean size), and by at most 0.03."], "outcome": "The top is a saddle that was converged on DFT's forces, with a negative curvature along its mode. DFT relaxations from its two sides gave the structures before and after it. Those could stop at 0.05 eV/Å, so either may be a shelf and no true minimum.", "top_above_the_reactants_eV": {"rev-vdW-DF2": 0.19, "r²SCAN+rVV10": 0.12, "optB88-vdW": 0.25, "RPBE": 0.16, "range": "0.13 eV, 72% of their mean size (0.13 eV without RPBE)"}, "reaction_energy_eV": {"rev-vdW-DF2": -1.78, "r²SCAN+rVV10": -2.02, "optB88-vdW": -1.63, "RPBE": -2.29, "range": "0.66 eV, 34% of their mean size (0.39 eV without RPBE)", "signs": "agree"}, "rates": {"about": "By transition-state theory, at kT/h over the highest in free energy of the top and the two sides, with no tunnelling, diffusion or count of equivalent paths. Where two fragments meet, a constant is per site, and is to be multiplied by both coverages. The adsorbate's atoms vibrate harmonically on a rigid slab, with imaginary modes and those under 50 cm⁻¹ raised to that, which understates the entropy of what is loosely bound.", "°C": [200, 300, 400], "forward": {"rev-vdW-DF2_zero_point_change_to_the_top_eV": 0.0, "rev-vdW-DF2_prefactor_over_the_top_at_300_°C_per_s": "2.6e+12", "log10_rate_constant_per_s": {"rev-vdW-DF2": [10.4, 10.8, 11.0], "r²SCAN+rVV10": [11.2, 11.4, 11.6], "optB88-vdW": [9.8, 10.2, 10.6], "RPBE": [10.7, 11.0, 11.2], "range": [1.4, 1.2, 1.0], "range_without_RPBE": [1.4, 1.2, 1.0]}}, "backward": {"rev-vdW-DF2_zero_point_change_to_the_top_eV": -0.02, "rev-vdW-DF2_prefactor_over_the_top_at_300_°C_per_s": "1.1e+11", "log10_rate_constant_per_s": {"rev-vdW-DF2": [-9.7, -6.1, -3.5], "r²SCAN+rVV10": [-11.6, -7.6, -4.8], "optB88-vdW": [-8.8, -5.3, -2.9], "RPBE": [-14.9, -10.4, -7.2], "range": [6.1, 5.1, 4.3], "range_without_RPBE": [2.8, 2.3, 1.9]}}}, "in_rev-vdW-DF2": {"apart": {"Ir(PF3)4*": "Ir to 1 Ir and 2 Si; P to 1 Ir", "Ir(PF3)3*": "Ir to 2 Ir and 2 Si", "PF3*": "P to 1 Ir"}, "along_the_path": {"before": {"eV_against_the_top_on_the_structures_mesh": -0.2, "parting_Ir1–P11_Å": 2.5, "bonded": "Ir to 1 Ir and 2 Si; P to 1 Ir"}, "top": {"eV_against_the_top_on_the_structures_mesh": 0.0, "parting_Ir1–P11_Å": 3.02, "bonded": "Ir to 2 Ir and 2 Si; P to 2 Ir"}, "after": {"eV_against_the_top_on_the_structures_mesh": -1.48, "parting_Ir1–P11_Å": 4.19, "bonded": "Ir to 2 Ir and 2 Si; P to 1 Ir"}}, "at_the_top": {"bonds_to_the_slab_Å": {"Ir1–Si(s)": [2.58, 2.67], "Ir1–Ir(s)": [2.95, 2.99], "P11–Ir(s)": [2.29, 2.5]}, "own_bonds_Å": {"Ir1–P3": 2.23, "F2–P3": 1.57, "P3–F4": 1.58, "P3–F5": 1.57, "Ir1–P7": 2.25, "F6–P7": 1.57, "P7–F8": 1.57, "P7–F9": 1.57, "F10–P11": 1.62, "P11–F12": 1.7, "P11–F13": 1.69, "Ir1–P15": 2.27, "F14–P15": 1.58, "P15–F16": 1.56, "P15–F17": 1.57}, "bader_charge_e": -0.41, "bader_charges_e": {"Ir1": -0.4, "F2": -0.81, "P3": 2.5, "F4": -0.78, "F5": -0.81, "F6": -0.79, "P7": 2.5, "F8": -0.78, "F9": -0.8, "F10": -0.78, "P11": 2.03, "F12": -0.8, "F13": -0.8, "F14": -0.79, "P15": 2.48, "F16": -0.78, "F17": -0.8}, "work_function_eV": {"clean": 4.95, "with_it": 5.1}, "d_band_centre_of_the_bonded_atoms_when_clean_eV": -2.12, "largest_move_of_a_slab_atom_Å": 0.3, "wavenumbers_cm-1": "43i 30 34 48 52 60 67 71 73 82 90 96 104 118 155 170 177 182 193 201 203 210 217 217 228 234 252 297 322 349 356 361 374 382 436 477 482 484 491 504 613 735 796 810 815 830 845 848 857 859 880", "structure_Å": "Ir1 0.00 0.00 2.02; F2 -3.29 0.53 2.34; P3 -1.85 1.12 2.58; F4 -1.99 1.32 4.14; F5 -2.06 2.62 2.20; F6 0.69 2.20 4.30; P7 1.39 1.17 3.34; F8 2.21 0.38 4.43; F9 2.53 2.12 2.83; F10 3.17 -2.16 2.82; P11 2.46 -1.66 1.45; F12 1.32 -2.87 1.79; F13 3.29 -0.22 1.75; F14 -1.59 -1.40 4.46; P15 -0.46 -1.74 3.40; F16 0.64 -2.21 4.41; F17 -1.04 -3.15 2.99; Ir(s) 1.35 -0.62 -0.53; Ir(s) -1.29 0.41 -0.65; Si(s) 0.66 1.64 0.14; Si(s) -0.67 -1.77 0.14; Ir(s) 3.39 -2.54 -0.45"}}, "run_times": ["a search for a fragment's poses with the learned potential PET-MAD (113 atoms): 1,064 s on 16 vCPUs (AMD EPYC).", "a search for a step's saddles with the learned potential PET-MAD (113 atoms): 1,590 s on 16 vCPUs (AMD EPYC).", "rev-vdW-DF2 search for a saddle and its ends in our DFT code, with the learned potential PET-MAD choosing the steps (113 atoms): 1,670 s on 16 vCPUs (AMD EPYC).", "rev-vdW-DF2 relaxation of a slab in our DFT code (96 atoms): 55 s on 16 vCPUs (AMD EPYC).", "rev-vdW-DF2 single point on a slab in our DFT code, with a search for lower electronic states, 3 runs (96 to 113 atoms): 29 to 468 s each on 16 vCPUs (AMD EPYC, Intel Xeon).", "r²SCAN+rVV10 single point on a slab in our DFT code, with a search for lower electronic states, 2 runs (96 to 113 atoms): 116 to 164 s each on 16 vCPUs (AMD EPYC).", "optB88-vdW single point on a slab in our DFT code, with a search for lower electronic states, 2 runs (96 to 113 atoms): 31 to 41 s each on 16 vCPUs (AMD EPYC).", "RPBE single point on a slab in our DFT code, with a search for lower electronic states, 2 runs (96 to 113 atoms): 21 to 29 s each on 16 vCPUs (AMD EPYC).", "searches for saddles and their ends with a learned potential, and not DFT (113 atoms): 24 s on one shared H100.", "rev-vdW-DF2 force constants of an adsorbate by finite differences in our DFT code, 3 runs (113 atoms): 882 to 1,121 s each on 16 vCPUs (AMD EPYC, Intel Xeon)."]}